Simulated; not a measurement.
{"formula": "La3Y3MgS8", "space_group": "R-3m", "property": "electric field gradients and quadrupole couplings", "method": {"name": "r²SCAN", "program": "dft", "known_error": "In our tests on 74 crystals, 83 quadrupole couplings of various elements lay typically 10% from the measured ones, and within 25% four times in five, though small ones can be far off."}, "notes": ["The gradients are for atoms at rest. Vzz is the tensor's principal value of largest size. A coupling is the size of eQVzz/h, for the isotope's tabulated quadrupole moment Q (Stone, IAEA, INDC(NDS)-0833, 2021). A site's number counts its element's sites in the structure's order."], "caution": "Some of these results are doubtful; see the notes after them.", "values": {"sites": {"La": {"Vzz_1e21_V_per_m2": -4.75, "asymmetry": 0.22, "Vzz_axis": "at 46° to its shortest bond (to S)", "isotope": "139La", "quadrupole_coupling_size_MHz": 23.7, "highest_NQR_line_MHz": 5.04}, "Y": {"Vzz_1e21_V_per_m2": -1.37, "asymmetry": 0.74}, "Mg": {"Vzz_1e21_V_per_m2": 0.09, "asymmetry": 0.0, "isotope": "25Mg", "quadrupole_coupling_size_MHz": 0.426, "highest_NQR_line_MHz": 0.128}, "S1": {"Vzz_1e21_V_per_m2": 0.03}, "S2": {"Vzz_1e21_V_per_m2": 0.54, "asymmetry": 0.38, "isotope": "33S", "quadrupole_coupling_size_MHz": 0.905, "highest_NQR_line_MHz": 0.463}}}, "structure": {"cell": {"a": 7.928, "c": 20.005}, "sites": [["La", "9d", 0.5, 0, 0.5], ["Y", "9e", 0.5, 0, 0], ["Mg", "3a", 0, 0, 0], ["S", "6c", 0, 0, 0.2567], ["S", "18h", 0.1618, 0.8382, 0.0747]], "relaxed_in": "r²SCAN", "starting_structure": "a calculated one from the Alexandria database"}, "ground_state": {"method": "r²SCAN", "program": "dft", "energy_above_hull_meV_per_atom": 26, "magnetic_order": "none"}, "notes_on_the_results": {"notes": ["At Y, Mg, S1 and S2, a coarser mesh of k-points may change the gradient by up to a quarter, or by 0.04 × 10²¹ V/m² where it is small.", "At S1 the asymmetry comes out as 0.00, and 33S's coupling and highest NQR line as 0.049 and 0.025 MHz. Only Vzz is given as a value, and it shows only that the gradient is near zero, since in a metal so small a one may be mostly the k-mesh's noise."]}, "run_times": {"this_property": ["r²SCAN single point with electric field gradients, 2 runs (15 atoms): 9 s (320 k-points) and 18 s (8×8×8 k-mesh) on 16 vCPUs."]}}